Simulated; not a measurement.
{"material": "P2₁/m Nb₂Se₃(10-1) on I4/mmm TaNi₂(112)", "family": "joints between two conductors", "design": {"substrate": "TaNi2", "film": "Nb2Se3", "fit": 1}, "method": "One abrupt interface between two stoichiometric slabs in vacuum, at 0 K, with the film strained to the substrate. Indices are on the axes of each space group's standard setting. Each crystal was relaxed beforehand in r²SCAN+rVV10 in VASP. The learned potential PET-MAD ranked its faces and endings, and with D3 chose the arrangement, and but for magnetic metals and some other magnets set the film's thinning and inner displacements and each slab's far face, which DFT holds as they are. r²SCAN+rVV10 in our DFT code (PAW, 480 eV, dipole correction) relaxed up to 6 Å on each side of the interface, and the same atoms of each slab alone, for up to three pairs of endings. The values are those of the pair with the highest work of separation less the cost of its two cuts, which is the potential's less what the bare slabs gain in DFT.", "check_against_measurements": {"summary": "The works were compared with published values for 30 pairs. The 6 pairs of solid elements, whose values rest on estimated surface energies, were 0.27 J/m² off (root mean square), but the 24 of a metal on a carbide, nitride or boride, mostly measured as liquid drops and then raised by 28% (the median by which the solid metals' calculated surface energies exceed their liquids' measured surface tensions), were 1.3 J/m² too high on average, and their differences hardly beat predicting none (1.15 against 1.26 J/m²). The work functions of 41 faces, nearly all of elements, were 0.31 eV off, and 0.11 eV too low on average. Works between other compounds, and the distance, are unchecked. About a fifth of the library was added after this comparison: most of its magnets, ordered alloys and semimetals, every crystal of over 24 atoms, and those with Pr, Nd or a noble gas.", "properties": {"work of separation": {"bar": "missed, with an error in a change of 1.18 J/m², against a bar of 0.45 and 1.44 for predicting no change", "least_change_taken_as_resolved": "1.45 J/m²"}, "contact potential": {"bar": "missed, with an error in a change of 0.41 eV, against a bar of 0.30 and 0.82 for predicting no change", "least_change_taken_as_resolved": "0.45 eV"}}}, "warnings": ["Nothing tests how far the two crystals would react in time, or whether this interface could be grown. Other faces, endings or oxygen contents can give very different values."], "substrate": {"formula": "TaNi2", "space_group": "I4/mmm", "lattice_lengths_A": [3.135, 3.135, 7.807], "face": "(112)", "cells_in_the_ending": 1, "outer_planes_before_relaxing": "Ni, Ta at 0.6 Å, Ni at 1.3 Å, Ni at 1.9 Å", "on_the_relaxed_bare_face": "each element's outermost atom lies at a depth of 0.0 Å for Ni and 0.4 Å for Ta", "bare_work_function_eV": 3.88}, "film": {"formula": "Nb2Se3", "space_group": "P2_1/m", "lattice_lengths_A": [6.554, 3.453, 9.237], "face": "(10-1)", "cells_in_the_ending": 1, "outer_planes_before_relaxing": "Se₂, NbSe at 0.6 Å, Nb₂ at 1.8 Å, NbSe at 3.1 Å", "on_the_relaxed_bare_face": "each element's outermost atom lies at a depth of 0.0 Å for Se and 1.0 Å for Nb", "note": "The lattice lengths are the unstrained crystal's, and the bare levels the strained film's.", "bare_work_function_eV": 4.86}, "fit": "3 cells of Nb₂Se₃(10-1) on 5 of TaNi₂(112), with [101] along [3-51], in 99.5 Å² and 150 atoms; the film is strained by −0.2% and −3.4% in the plane and +1.5% along its normal", "values": {"work_of_separation_J_per_m2": 1.71, "shortest_distance_across_A": 2.22, "contact_potential_eV": 0.97}, "standard_errors": {}, "definitions": {"work_of_separation_J_per_m2": "The energy to part the interface into two relaxed slabs, with the film still strained.", "shortest_distance_across_A": "The shortest distance between an atom of the substrate and one of the film.", "contact_potential_eV": "The film's work function less the substrate's, on the bare faces that join."}, "search": ["the learned potential PET-MAD, with D3's dispersion, relaxed 48 placings of 3 pairs of endings, and has a work of separation of 2.06 J/m² for this one", "TaNi₂ ends, before relaxing and in one cell of its face, in Ni, Ta at 0.6 Å, Ni at 1.3 Å, Ni at 1.9 Å", "Nb₂Se₃ ends, before relaxing and in one cell of its face, in Se₂, NbSe at 0.6 Å, Nb₂ at 1.8 Å, NbSe at 3.1 Å"], "other_endings": ["in the same DFT with TaNi₂ ending in Ni, Ni at 0.6 Å, Ta at 1.3 Å, Ni at 1.9 Å, which ranks 0.08 J/m² behind: contact potential +0.37 eV and work of separation 1.92 J/m², with a bare work function of 4.48 eV for TaNi₂ and Se–Ni nearest across (its joined cell's furthest atom, of Ni, moved 0.49 Å)", "in the same DFT with TaNi₂ ending in Ta, Ni at 0.6 Å, Ni at 1.3 Å, Ta at 1.9 Å, which ranks 0.33 J/m² behind: contact potential +1.39 eV and work of separation 1.66 J/m², with a bare work function of 3.46 eV for TaNi₂ and Se–Ni nearest across (its joined cell's furthest atom, of Ta, moved 0.44 Å)"], "bonding": "shortest distance across 2.22 Å (Se–Ni, the film's atom first); contacts within 1.17 times their covalent radii and 0.7 Å of both atoms' shortest: Se–Ni 7.0 per nm² at 2.22–2.83 Å, Se–Ta 6.0 per nm² at 2.58–3.36 Å, Nb–Ni 1.0 per nm² at 2.94 Å, Nb–Ta 1.0 per nm² at 3.15 Å", "structure": {"cell_A": [[-8.867, 4.489, 0.0], [-4.433, -8.978, 0.0], [0.0, 0.0, 35.84]], "symbols": "Ni Ta Ni Ni Ta Ni Ni Ta Ni Ni Ta Ni Ni Ta Ni Ni Ta Ni Ni Ta Ni Ni Ta Ni Ni Ta Ni Ni Ta Ni Ni Ta Ni Ni Ta Ni Ni Ta Ni Ni Ta Ni Ni Ta Ni Ni Ta Ni Ni Ta Ni Ni Ta Ni Ni Ta Ni Ni Ta Ni Ni Ta Ni Ni Ta Ni Ni Ta Ni Ni Ta Ni Ni Ta Ni Ni Ta Ni Ni Ta Ni Ni Ta Ni Ni Ta Ni Ni Ta Ni Se Se Se Nb Nb Nb Nb Se Se Se Se Se Se Nb Nb Nb Nb Se Se Se Se Se Se Nb Nb Nb Nb Se Se Se Se Se Se Nb Nb Nb Nb Se Se Se Se Se Se Nb Nb Nb Nb Se Se Se Se Se Se Nb Nb Nb Nb Se Se Se", "substrate_atoms": 90, "positions_from_the_learned_potential_A": [[-8.88, -0.28, 6.97], [-6.66, -3.47, 7.4], [-4.44, -2.45, 8.1], [-6.66, -1.19, 8.49], [-8.87, -0.15, 9.32], [-6.65, -3.42, 9.83], [-8.87, -2.38, 10.64], [-6.65, -1.2, 11.2], [-4.43, -0.1, 11.89], [-6.65, -3.38, 12.41], [-8.86, -2.34, 13.19], [-6.65, -1.12, 13.7], [-8.86, -0.16, 14.59], [-6.67, -3.34, 15.06], [-4.45, -2.35, 15.89], [-6.68, -1.05, 16.3], [-8.85, -4.59, 17.13], [-6.64, -3.23, 17.54], [-8.88, 4.21, 6.97], [-6.66, 1.02, 7.4], [-4.44, 2.04, 8.1], [-6.66, 3.3, 8.49], [-8.87, 4.34, 9.32], [-6.65, 1.07, 9.83], [-8.87, 2.11, 10.64], [-6.65, 3.29, 11.2], [-8.87, -4.59, 11.89], [-6.64, 1.09, 12.41], [-8.85, 2.15, 13.16], [-11.08, -5.61, 13.66], [-8.89, 4.39, 14.47], [-6.64, 1.1, 15.03], [-4.43, 2.1, 15.99], [-11.07, -5.57, 16.15], [-8.89, -0.03, 17.09], [-6.51, 1.22, 17.48], [-4.44, -0.28, 6.97], [-2.22, -3.47, 7.4], [-8.87, 2.04, 8.1], [-2.22, -1.19, 8.49], [-4.44, -0.15, 9.32], [-2.22, -3.42, 9.83], [-4.44, -2.38, 10.64], [-2.22, -1.2, 11.2], [-8.87, 4.39, 11.89], [-2.22, -3.38, 12.36], [-4.45, -2.32, 13.17], [-2.23, -1.09, 13.63], [-4.42, -0.12, 14.55], [-2.22, -3.36, 14.91], [-8.88, 2.14, 15.82], [-2.23, -1.04, 16.11], [-4.4, -4.58, 17.04], [-2.25, -3.2, 17.25], [-8.88, -4.77, 6.97], [-2.22, 1.02, 7.4], [-4.44, -6.94, 8.1], [-6.66, -5.68, 8.49], [-8.87, -4.64, 9.32], [-2.22, 1.07, 9.83], [-4.44, 2.11, 10.64], [-6.65, -5.69, 11.2], [-4.43, -4.59, 11.89], [-2.22, 1.11, 12.4], [-4.44, 2.16, 13.19], [-6.67, -5.58, 13.66], [-8.87, -4.64, 14.62], [-6.66, -7.82, 15.02], [-4.42, -6.83, 15.85], [-6.65, -5.51, 16.19], [-4.42, -0.11, 17.08], [-6.63, -7.65, 17.43], [-4.44, -4.77, 6.97], [-11.09, -3.47, 7.4], [-8.87, -2.45, 8.1], [-11.09, -1.19, 8.49], [-4.44, -4.64, 9.32], [-11.09, -3.42, 9.83], [-4.44, -6.87, 10.64], [-11.08, -1.2, 11.2], [-8.87, -0.1, 11.89], [-11.08, -3.39, 12.4], [-4.44, -6.81, 13.17], [-11.08, -1.12, 13.63], [-4.46, -4.61, 14.55], [-11.07, -3.37, 15.0], [-8.89, -2.38, 15.94], [-11.06, -1.04, 16.1], [-8.87, 4.4, 16.91], [-11.22, -3.14, 17.41], [-8.9, 4.09, 28.75], [-6.77, 1.11, 28.87], [-3.38, 1.27, 28.35], [-2.45, -1.06, 27.89], [-8.41, 1.96, 27.13], [-5.52, 2.35, 26.98], [-2.65, 0.91, 25.83], [-1.66, -1.45, 25.55], [-7.18, 3.22, 25.3], [-5.18, 0.3, 25.14], [-2.52, 0.85, 22.91], [-9.27, 2.4, 22.85], [-5.99, 2.57, 22.34], [-5.01, 0.24, 22.09], [-2.09, -1.2, 21.19], [-8.09, 3.68, 21.0], [-5.23, 2.1, 19.92], [-4.13, -0.22, 19.69], [-0.96, 0.04, 19.29], [-7.8, 1.63, 19.32], [-10.38, 1.09, 28.75], [-8.25, -1.88, 28.87], [-4.86, -1.72, 28.35], [-3.92, -4.05, 27.89], [-9.88, -1.03, 27.13], [-7.0, -0.64, 26.98], [-4.13, -2.09, 25.83], [-3.14, -4.44, 25.55], [-8.66, 0.23, 25.3], [-6.66, -2.69, 25.14], [-3.99, -2.16, 22.9], [-10.79, -0.63, 22.86], [-7.42, -0.46, 22.3], [-6.5, -2.82, 22.13], [-3.63, -4.3, 21.18], [-9.56, 0.63, 21.06], [-6.65, -0.77, 19.81], [-5.62, -3.15, 19.67], [-2.35, -2.98, 19.43], [-9.17, -1.4, 19.32], [-11.86, -1.9, 28.75], [-9.72, -4.87, 28.87], [-6.34, -4.72, 28.35], [-5.4, -7.04, 27.89], [-11.36, -4.02, 27.13], [-8.48, -3.63, 26.98], [-5.61, -5.08, 25.83], [-4.61, -7.43, 25.55], [-10.14, -2.77, 25.3], [-8.13, -5.68, 25.14], [-5.49, -5.16, 22.93], [-12.28, -3.56, 22.82], [-8.95, -3.42, 22.4], [-7.97, -5.76, 22.1], [-5.09, -7.17, 21.13], [-11.05, -2.32, 20.98], [-8.07, -3.74, 19.99], [-7.24, -6.12, 19.58], [-3.84, -6.0, 19.21], [-10.59, -4.4, 19.3]], "relaxed_positions_A": [[-8.88, -0.28, 6.97], [-6.66, -3.47, 7.4], [-4.44, -2.45, 8.1], [-6.66, -1.19, 8.49], [-8.87, -0.15, 9.32], [-6.65, -3.42, 9.83], [-8.87, -2.38, 10.64], [-6.65, -1.2, 11.2], [-4.43, -0.1, 11.89], [-6.65, -3.4, 12.43], [-8.86, -2.34, 13.18], [-6.65, -1.14, 13.71], [-8.86, -0.15, 14.56], [-6.67, -3.38, 15.07], [-4.47, -2.36, 15.86], [-6.69, -1.07, 16.27], [-8.85, -4.6, 17.11], [-6.6, -3.25, 17.52], [-8.88, 4.21, 6.97], [-6.66, 1.02, 7.4], [-4.44, 2.04, 8.1], [-6.66, 3.3, 8.49], [-8.87, 4.34, 9.32], [-6.65, 1.07, 9.83], [-8.87, 2.11, 10.64], [-6.65, 3.29, 11.2], [-8.87, -4.59, 11.89], [-6.64, 1.07, 12.43], [-8.86, 2.15, 13.16], [-11.09, -5.63, 13.7], [-8.88, 4.4, 14.46], [-6.65, 1.09, 15.05], [-4.45, 2.11, 15.97], [-11.09, -5.59, 16.2], [-8.9, -0.08, 17.06], [-6.54, 1.16, 17.5], [-4.44, -0.28, 6.97], [-2.22, -3.47, 7.4], [-8.87, 2.04, 8.1], [-2.22, -1.19, 8.49], [-4.44, -0.15, 9.32], [-2.22, -3.42, 9.83], [-4.44, -2.38, 10.64], [-2.22, -1.2, 11.2], [-8.87, 4.39, 11.89], [-2.22, -3.4, 12.37], [-4.45, -2.32, 13.17], [-2.22, -1.12, 13.65], [-4.42, -0.11, 14.53], [-2.23, -3.4, 14.92], [-8.9, 2.14, 15.79], [-2.26, -1.07, 16.13], [-4.38, -4.61, 17.05], [-2.23, -3.25, 17.26], [-8.88, -4.77, 6.97], [-2.22, 1.02, 7.4], [-4.44, -6.94, 8.1], [-6.66, -5.68, 8.49], [-8.87, -4.64, 9.32], [-2.22, 1.07, 9.83], [-4.44, 2.11, 10.64], [-6.65, -5.69, 11.2], [-4.43, -4.59, 11.89], [-2.22, 1.09, 12.42], [-4.44, 2.16, 13.19], [-6.67, -5.61, 13.68], [-8.87, -4.64, 14.59], [-6.67, -7.85, 15.04], [-4.42, -6.84, 15.83], [-6.65, -5.54, 16.2], [-4.45, -0.15, 17.07], [-6.67, -7.71, 17.45], [-4.44, -4.77, 6.97], [-11.09, -3.47, 7.4], [-8.87, -2.45, 8.1], [-11.09, -1.19, 8.49], [-4.44, -4.64, 9.32], [-11.09, -3.42, 9.83], [-4.44, -6.87, 10.64], [-11.08, -1.2, 11.2], [-8.87, -0.1, 11.89], [-11.08, -3.42, 12.42], [-4.44, -6.81, 13.17], [-11.09, -1.15, 13.65], [-4.46, -4.62, 14.54], [-11.07, -3.4, 15.02], [-8.88, -2.38, 15.9], [-11.05, -1.07, 16.12], [-8.92, 4.37, 16.93], [-11.3, -3.18, 17.45], [-8.89, 4.1, 28.86], [-6.76, 1.12, 28.97], [-3.37, 1.28, 28.46], [-2.43, -1.05, 28.0], [-8.39, 1.97, 27.24], [-5.51, 2.36, 27.09], [-2.64, 0.92, 25.94], [-1.65, -1.44, 25.66], [-7.17, 3.23, 25.4], [-5.17, 0.31, 25.25], [-2.51, 0.87, 22.96], [-9.27, 2.42, 22.92], [-5.95, 2.56, 22.44], [-4.98, 0.22, 22.14], [-2.1, -1.2, 21.27], [-8.05, 3.67, 21.07], [-5.18, 2.15, 20.02], [-4.14, -0.18, 19.68], [-0.9, 0.03, 19.37], [-7.73, 1.61, 19.41], [-10.37, 1.1, 28.86], [-8.23, -1.87, 28.97], [-4.85, -1.71, 28.46], [-3.91, -4.04, 28.0], [-9.87, -1.02, 27.24], [-6.99, -0.63, 27.09], [-4.12, -2.08, 25.94], [-3.13, -4.43, 25.66], [-8.65, 0.24, 25.4], [-6.64, -2.68, 25.25], [-3.98, -2.15, 22.97], [-10.78, -0.61, 22.92], [-7.41, -0.44, 22.42], [-6.46, -2.78, 22.15], [-3.6, -4.26, 21.24], [-9.52, 0.64, 21.12], [-6.64, -0.79, 19.96], [-5.61, -3.16, 19.68], [-2.33, -2.97, 19.46], [-9.14, -1.38, 19.37], [-11.85, -1.89, 28.86], [-9.71, -4.86, 28.97], [-6.33, -4.71, 28.46], [-5.39, -7.03, 28.0], [-11.35, -4.01, 27.24], [-8.47, -3.62, 27.09], [-5.59, -5.07, 25.94], [-4.6, -7.42, 25.66], [-10.13, -2.76, 25.4], [-8.12, -5.67, 25.25], [-5.48, -5.14, 22.97], [-12.26, -3.55, 22.88], [-8.92, -3.42, 22.47], [-7.96, -5.76, 22.13], [-5.07, -7.16, 21.2], [-10.99, -2.33, 21.04], [-8.06, -3.73, 20.03], [-7.19, -6.11, 19.6], [-3.8, -5.99, 19.27], [-10.57, -4.39, 19.32]], "largest_force_eV_per_A": 0.078}, "run_times": ["structure search with the learned potential PET-MAD and D3 (150 atoms): 339 s on 16 vCPUs (AMD EPYC).", "r²SCAN+rVV10 relaxation of a slab in our DFT code, 7 runs (60 to 150 atoms): 58 to 648 s each on 16 vCPUs (AMD EPYC, Intel Xeon).", "r²SCAN+rVV10 single point of a slab in our DFT code, 7 runs (60 to 150 atoms): 97 to 1,035 s each on 16 vCPUs (AMD EPYC, Intel Xeon)."]}